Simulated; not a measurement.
{"material": "amorphous SiO₂/largely crystalline HfO₂ with an oxide layer of 50% La and 50% U", "family": "dipole layers between amorphous silica and largely crystalline hafnia", "design": {"dopant": "U", "codopant": "La", "share": 50}, "added_cations_1e14_per_cm2": {"La": 3.63, "U": 3.63}, "method": "Learned potentials made this structure. NEP89 quenched the two films, and PET-MAD relaxed them, and then, with every mass set to 25 u, melted the middle of the stack at 5000 K, held it at 3200 K for 4.5 ps, cooled it to 1400 K in 9 ps and then to 100 K, and relaxed it. r²SCAN at 500 eV (PAW, Γ point, dipole correction) then relaxed it for up to 12 steps, towards 0.12 eV/Å. Atoms tagged 0 stayed where the potentials put them, and those tagged 2 moved as one body. The undoped stacks' and crystalline oxides' values were calculated beforehand in the DFT code, with the same PAW files. A threshold shift is the vacuum step of a blank, which is the same stack with a layer of HfO₂, less this stack's.", "check_against_measurements": "This method missed its check: for six elements, differences between mean shifts were 0.32 V off, where 0.25 was allowed and predicting no change gives 0.44. That supports a large change's direction, and not its size. The other quantities are unchecked. No measured shift was compared for U.", "limits": "There is no silicon channel, gate metal or fixed charge, and the layer was put at the interface by hand. The potentials have no explicit long-range electrostatics. PET-MAD's energies favour large dipoles more than r²SCAN's do, so it probably exaggerates differences between layers. The slab's free faces can set its gap. The melt's height is fixed by an assumed volume for each oxide, which the added thickness mostly repeats.", "note": "This is one small glass. Its step scatters from glass to glass by 0.6 to 1.2 V, depending on the layer, so only the mean of many is a prediction. A state's shares are as the DFT code divides it among the atoms, and another division would give other shares.", "zero_of_the_shifts": "The blank only adds HfO₂ to HfO₂, which should shift nothing, yet its vacuum step lies 0.26 ± 0.05 V from that of the stack with no layer, for an unknown cause. So the zero of these shifts is unsure by about that much, and those from the blank were mostly more negative than the measured ones.", "threshold_shift_of_all_cells_V": {"mean": -0.339, "standard_error": 0.064, "cells": 125, "mean_from_the_stack_with_no_layer": -0.081}, "r2SCAN": {"vacuum_step_hafnia_less_silica_eV": -1.807, "slab_gap_eV": 1.951, "highest_filled_state_shares": {"O": 0.92, "Si": 0.03, "Hf": 0.0, "La": 0.02, "U": 0.03}, "lowest_empty_state_shares": {"O": 0.1, "Si": 0.0, "Hf": 0.0, "La": 0.0, "U": 0.9}, "threshold_shift_V": 0.185, "largest_force_left_eV_per_angstrom": 0.07, "dopants": {"La": {"effective_coordination_number": 5.17, "oxygen_bond_angstrom": 2.412, "share_of_its_oxygens_on_Si": 0.41, "share_of_its_oxygens_on_Hf": 0.55}, "U": {"effective_coordination_number": 4.62, "oxygen_bond_angstrom": 2.02, "share_of_its_oxygens_on_Si": 0.35, "share_of_its_oxygens_on_Hf": 0.35}}, "Si_O_Si_bridges": 40, "oxygens_on_one_Si": 16, "O_O_bonds": 0}, "structure_from_the_learned_potentials": {"cell_angstrom": [10.5, 10.5, 30.0], "elements": "O Si O Si O O O Si Si Si Si O O O O O O O Si O O O O O O O O Si Si O O O Si Si Si Si O O O O O Si O Si Si O O Si O O O Si Si Si O O Si O O O O O O O O O O Si Si O O Si O O O O Hf O Hf O Hf O O O O O O O Hf O O O O Hf O Hf Hf Hf Hf Hf O O O O O O O O Hf Hf O O O O O O O O Hf Hf O O Hf O Hf O O Hf O Hf O Hf O O Hf O Hf O Hf Hf O Hf O O La O O O O La O O O O U U O U La O O U O O La O O O O O", "tags": "11100011011101111000110011011101001011001111000111100000000100000100000112211211111112122112122122112222121111211122211212222222211211212212112211111111111111111111111111", "positions_angstrom": [[5.374, 7.532, 18.709], [4.7, 3.631, 12.757], [6.301, 2.865, 9.535], [8.991, 2.382, 6.377], [5.299, 9.043, 7.276], [9.316, 6.219, 5.291], [5.737, 4.334, 11.711], [9.323, 2.142, 11.113], [4.609, 7.704, 7.859], [0.307, 4.485, 10.226], [5.902, 4.351, 10.101], [1.7, 9.624, 9.274], [9.418, 9.768, 7.638], [9.24, 1.702, 15.241], [7.11, 5.382, 9.794], [2.218, 7.472, 10.751], [4.457, 4.946, 9.58], [3.86, 3.095, 8.164], [1.38, 1.75, 6.736], [6.755, 5.609, 5.283], [0.844, 7.15, 13.287], [4.554, 7.702, 9.469], [10.026, 8.776, 5.29], [5.055, 3.831, 6.024], [4.244, 6.678, 12.031], [8.463, 3.025, 12.128], [8.08, 2.36, 7.73], [3.884, 7.833, 10.951], [4.829, 7.988, 17.233], [10.17, 3.021, 10.033], [10.437, 7.407, 7.488], [4.791, 2.076, 12.652], [5.292, 5.45, 5.957], [2.692, 6.386, 6.308], [2.457, 0.548, 9.305], [8.342, 5.941, 8.916], [8.894, 8.663, 18.839], [9.79, 5.554, 9.56], [0.071, 2.704, 6.649], [8.96, 0.892, 5.672], [1.854, 4.436, 9.698], [1.378, 0.634, 12.059], [8.342, 1.237, 10.181], [1.18, 8.717, 10.502], [9.948, 10.167, 6.14], [8.339, 5.241, 7.476], [8.464, 3.611, 5.458], [7.326, 1.696, 9.001], [0.344, 4.857, 11.813], [10.418, 1.341, 12.011], [5.193, 6.662, 16.352], [4.161, 2.634, 6.642], [5.199, 0.071, 7.791], [8.218, 5.172, 5.857], [0.951, 0.298, 6.137], [2.693, 2.35, 5.97], [10.4, 7.28, 5.858], [2.547, 5.174, 7.401], [3.906, 0.121, 8.769], [10.206, 8.36, 9.98], [8.208, 7.57, 8.757], [5.4, 6.366, 7.324], [3.919, 6.022, 5.274], [6.625, 0.3, 8.498], [1.715, 1.569, 8.299], [5.109, 4.356, 14.178], [4.995, 1.237, 6.665], [9.597, 8.398, 8.488], [3.162, 4.442, 8.729], [3.12, 7.67, 7.202], [1.366, 6.71, 5.456], [8.208, 0.42, 15.149], [0.231, 4.5, 18.923], [1.892, 9.678, 24.722], [1.893, 6.181, 24.727], [3.265, 6.415, 14.41], [9.27, 4.43, 20.5], [1.891, 2.678, 24.723], [4.737, 7.912, 20.562], [0.309, 6.072, 21.076], [4.237, 0.696, 20.534], [5.672, 6.18, 21.142], [5.564, 9.349, 16.805], [10.184, 1.587, 18.662], [8.06, 2.807, 21.034], [4.297, 4.431, 22.713], [2.121, 0.798, 13.471], [9.547, 4.436, 22.712], [3.043, 7.929, 24.298], [7.301, 5.883, 14.277], [2.182, 0.767, 18.053], [9.551, 7.928, 22.713], [3.99, 0.998, 15.699], [3.04, 0.929, 24.295], [6.818, 0.931, 22.909], [4.424, 4.62, 20.602], [0.457, 9.679, 23.193], [5.708, 6.18, 23.197], [1.677, 5.891, 19.507], [9.339, 1.124, 20.561], [9.544, 0.935, 22.71], [1.572, 4.431, 22.908], [9.584, 9.683, 24.661], [9.582, 2.683, 24.663], [0.188, 2.709, 20.936], [9.585, 6.18, 24.669], [0.869, 7.797, 19.237], [8.261, 3.751, 18.764], [8.743, 2.214, 17.318], [9.696, 7.831, 20.463], [6.822, 4.432, 22.907], [2.517, 1.527, 20.512], [2.728, 4.077, 19.658], [1.396, 3.073, 16.976], [4.294, 0.93, 22.713], [7.144, 6.18, 24.726], [4.334, 9.681, 24.671], [6.672, 0.714, 14.759], [1.496, 2.469, 19.149], [8.289, 0.931, 24.295], [5.618, 4.371, 19.048], [4.334, 6.178, 24.666], [8.294, 7.93, 24.297], [1.577, 7.93, 22.907], [3.04, 4.428, 24.297], [7.141, 2.682, 24.724], [6.824, 7.929, 22.909], [5.704, 2.682, 23.196], [7.143, 9.679, 24.723], [5.636, 0.797, 16.735], [9.156, 4.048, 16.325], [5.705, 9.679, 23.198], [7.834, 0.97, 19.287], [5.597, 9.672, 21.111], [0.454, 2.681, 23.194], [8.444, 6.217, 20.065], [8.292, 4.431, 24.296], [1.568, 0.93, 22.906], [2.003, 9.326, 18.433], [0.456, 6.181, 23.197], [5.25, 2.643, 21.029], [6.637, 2.569, 19.461], [4.299, 7.936, 22.716], [4.331, 2.68, 24.665], [4.587, 0.04, 13.413], [7.668, 7.59, 16.709], [3.301, 9.362, 19.988], [5.123, 1.178, 18.779], [10.28, 9.784, 20.98], [9.021, 4.342, 13.746], [4.081, 9.288, 11.55], [5.592, 8.266, 13.965], [8.035, 0.237, 16.825], [3.135, 4.202, 12.537], [1.995, 5.815, 12.918], [5.376, 6.415, 14.105], [1.078, 9.554, 11.86], [9.174, 8.672, 16.823], [7.03, 5.513, 17.631], [3.24, 8.394, 17.28], [2.091, 5.843, 17.526], [0.57, 4.922, 16.625], [3.279, 6.436, 20.507], [10.142, 6.655, 16.514], [1.672, 1.088, 15.735], [8.926, 9.52, 14.807], [2.319, 1.151, 10.807], [0.783, 4.667, 14.544], [0.456, 9.585, 16.905], [6.741, 2.536, 17.204]]}, "structure_after_r2SCAN": {"cell_angstrom": [10.5, 10.5, 30.0], "elements": "O Si O Si O O O Si Si Si Si O O O O O O O Si O O O O O O O O Si Si O O O Si Si Si Si O O O O O Si O Si Si O O Si O O O Si Si Si O O Si O O O O O O O O O O Si Si O O Si O O O O Hf O Hf O Hf O O O O O O O Hf O O O O Hf O Hf Hf Hf Hf Hf O O O O O O O O Hf Hf O O O O O O O O Hf Hf O O Hf O Hf O O Hf O Hf O Hf O O Hf O Hf O Hf Hf O Hf O O La O O O O La O O O O U U O U La O O U O O La O O O O O", "tags": "11100011011101111000110011011101001011001111000111100000000100000100000112211211111112122112122122112222121111211122211212222222211211212212112211111111111111111111111111", "positions_angstrom": [[5.604, 8.068, 18.636], [4.894, 3.603, 12.788], [6.3, 2.86, 9.522], [8.991, 2.382, 6.377], [5.299, 9.043, 7.276], [9.316, 6.219, 5.291], [5.799, 4.365, 11.684], [9.344, 2.159, 11.126], [4.609, 7.704, 7.859], [0.32, 4.508, 10.236], [5.91, 4.349, 10.075], [1.695, 9.628, 9.259], [9.418, 9.768, 7.638], [9.317, 2.245, 15.088], [7.102, 5.391, 9.771], [2.233, 7.475, 10.712], [4.458, 4.944, 9.579], [3.86, 3.095, 8.164], [1.38, 1.75, 6.736], [6.755, 5.609, 5.283], [1.153, 7.143, 13.32], [4.576, 7.696, 9.472], [10.026, 8.776, 5.29], [5.055, 3.831, 6.024], [4.234, 6.689, 12.047], [8.516, 3.054, 12.157], [8.08, 2.36, 7.73], [3.883, 7.842, 10.936], [5.08, 8.403, 17.1], [10.188, 3.042, 10.052], [10.437, 7.407, 7.488], [4.993, 2.053, 12.602], [5.292, 5.45, 5.957], [2.692, 6.386, 6.308], [2.458, 0.547, 9.293], [8.342, 5.941, 8.916], [9.016, 8.551, 18.484], [9.787, 5.563, 9.573], [0.071, 2.704, 6.649], [8.96, 0.892, 5.672], [1.869, 4.458, 9.715], [1.403, 0.628, 12.042], [8.351, 1.258, 10.196], [1.186, 8.716, 10.484], [9.948, 10.167, 6.14], [8.339, 5.241, 7.476], [8.464, 3.611, 5.458], [7.335, 1.694, 9.0], [0.402, 4.903, 11.819], [10.449, 1.348, 12.011], [5.499, 7.02, 16.358], [4.161, 2.634, 6.642], [5.199, 0.071, 7.791], [8.218, 5.172, 5.857], [0.951, 0.298, 6.137], [2.693, 2.35, 5.97], [10.4, 7.28, 5.858], [2.547, 5.174, 7.401], [3.906, 0.121, 8.769], [10.208, 8.359, 9.981], [8.208, 7.57, 8.757], [5.4, 6.366, 7.324], [3.919, 6.022, 5.274], [6.625, 0.3, 8.498], [1.715, 1.569, 8.299], [5.373, 4.315, 14.185], [4.995, 1.237, 6.665], [9.597, 8.398, 8.488], [3.162, 4.442, 8.729], [3.12, 7.67, 7.202], [1.366, 6.71, 5.456], [8.423, 0.861, 15.031], [0.436, 4.969, 18.793], [2.094, 10.114, 24.619], [2.095, 6.616, 24.623], [3.452, 6.256, 14.501], [9.5, 4.796, 20.413], [2.092, 3.113, 24.619], [4.886, 8.371, 20.492], [0.498, 6.524, 20.964], [4.454, 1.137, 20.426], [5.873, 6.638, 21.018], [5.856, 9.737, 16.661], [10.384, 2.076, 18.571], [8.243, 3.231, 20.907], [4.499, 4.866, 22.61], [2.2, 0.812, 13.43], [9.749, 4.871, 22.608], [3.245, 8.364, 24.195], [7.412, 6.091, 13.973], [2.33, 1.165, 17.926], [9.752, 8.364, 22.61], [4.14, 1.322, 15.584], [3.242, 1.364, 24.192], [7.02, 1.366, 22.806], [4.631, 5.054, 20.502], [0.659, 10.114, 23.09], [5.91, 6.615, 23.094], [1.878, 6.32, 19.439], [9.501, 1.568, 20.434], [9.746, 1.37, 22.607], [1.774, 4.866, 22.805], [9.785, 10.118, 24.558], [9.783, 3.118, 24.559], [0.395, 3.152, 20.841], [9.787, 6.616, 24.565], [1.109, 8.256, 19.153], [8.434, 4.24, 18.647], [8.942, 2.666, 17.223], [9.892, 8.243, 20.29], [7.024, 4.867, 22.804], [2.708, 1.905, 20.396], [2.912, 4.508, 19.623], [1.82, 3.554, 16.967], [4.495, 1.365, 22.609], [7.346, 6.615, 24.622], [4.536, 10.116, 24.567], [6.853, 1.036, 14.728], [1.72, 2.892, 19.052], [8.491, 1.366, 24.191], [5.823, 4.838, 18.954], [4.536, 6.613, 24.563], [8.495, 8.365, 24.194], [1.779, 8.365, 22.803], [3.242, 4.863, 24.193], [7.343, 3.118, 24.62], [7.026, 8.364, 22.805], [5.906, 3.117, 23.093], [7.345, 10.114, 24.62], [5.797, 1.195, 16.596], [9.56, 4.471, 16.302], [5.907, 10.114, 23.094], [8.028, 1.408, 19.14], [5.788, 10.112, 21.015], [0.656, 3.116, 23.09], [8.593, 6.585, 20.163], [8.493, 4.866, 24.193], [1.77, 1.365, 22.803], [2.243, 9.725, 18.26], [0.658, 6.616, 23.094], [5.451, 3.071, 20.907], [6.807, 3.026, 19.292], [4.501, 8.371, 22.612], [4.533, 3.115, 24.562], [4.69, 0.035, 13.36], [8.029, 7.952, 16.144], [3.504, 9.8, 19.838], [5.296, 1.61, 18.654], [10.314, 10.186, 20.766], [9.147, 4.462, 13.692], [4.074, 9.296, 11.54], [5.597, 8.318, 13.934], [8.46, 0.587, 16.693], [3.29, 4.099, 12.612], [2.196, 5.753, 12.872], [5.498, 6.441, 14.132], [1.095, 9.552, 11.846], [9.497, 9.002, 16.451], [7.385, 6.431, 18.087], [3.499, 8.808, 17.109], [2.333, 6.314, 17.471], [0.93, 5.327, 16.483], [3.476, 6.872, 20.431], [10.545, 7.074, 16.168], [1.887, 1.605, 15.587], [9.221, 10.042, 14.544], [2.332, 1.155, 10.793], [1.045, 4.632, 14.454], [0.715, 9.94, 16.715], [6.963, 2.852, 17.085]]}, "run_times": ["melt and quench of 2 cells with the learned potential PET-MAD, 64 runs (170 atoms): 2,102 to 7,234 s each on 4 vCPUs (AMD EPYC, Intel Xeon).", "r²SCAN relaxation, 128 runs (170 atoms): 391 to 4,549 s each on 16 vCPUs (AMD EPYC, Intel Xeon).", "HSE06 single point, 4 runs (170 atoms): 601 to 2,364 s each on 16 vCPUs (AMD EPYC, Intel Xeon)."]}